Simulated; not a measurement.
{"formula": "BaTi10O20", "space_group": "P-1", "property": "orbital make-up of the electronic states", "method": {"name": "r²SCAN+U (U = 1.4 eV on Ti), with Löwdin's projections of the states", "program": "our DFT code", "known_error": "In our tests on eleven compounds of Cr to Ni, VASP's U, which acts on other orbitals than our DFT code's, gave the d states 1 to 9 points more of the valence edge, in one made the lowest empty state another band's, and moved the d states' centre up by up to 0.4 eV and the anion's p down by up to 0.6 in the five where those were compared, while another choice of orbitals often changes a share by 10 to 60% of itself."}, "notes": ["Our DFT code projects the states on free atoms' orbitals, made orthogonal by Löwdin's method, and our own script averages over energy, so counts and shares are approximate.", "A shell's centre is the mean energy of the middle 80% of its filled states, over all its element's atoms, and its marks are the means around their 10% and 90% points. Its count includes its share of the bonds, so a formally empty shell has one too.", "What a shell has below the lowest energy that is counted, as in the 2s bands of N, O and F, is left out, so its count can be short.", "Energies are from the valence-band top, and states are counted down to −12 eV, or −17 for Ba 5p. A shell may have gaps between its marks, so its centre is a mean and needn't be a level. Weight in a distant band can pull a mark far out, and the centre too.", "The U lowers the filled states of the shell that it acts on and raises the empty ones, so these figures depend on its size.", "The shares of the highest filled and the lowest empty state are means over any states that are degenerate with them. Those within 0.3 eV can differ, since a flatter band nearby can outweigh that state.", "The rest of the states lies in shells that aren't named, such as most elements' outer s, or in no orbital, as between the atoms. Most metals' empty p shells aren't projected on, so their neighbours' counts and shares take in part of that weight.", "The empty d shell of Ba is projected on for the shares, and not for the counts.", "The d shell of Ba is wide enough to take in part of the neighbours' states, so its weight in the filled states can be too high.", "These states are calculated without spin–orbit coupling, which would split Ba 5p.", "The remaining notes are on the crystal's structure and ground state.", "r²SCAN+U can choose the wrong magnetic order, or give one to a crystal that really has none.", "A U can give moments to a compound with one d electron that really has none, as it does the metal SrVO₃, and VO₂, whose ions really pair."], "caution": "The crystal's structure or ground state is in some doubt; see the notes after the results.", "values": {"filled_shells": {"Ba 5p": {"electrons_per_atom": 5.9, "centre_eV": -13.45, "lower_mark_eV": -13.5, "upper_mark_eV": -13.4}, "Ti 3d": {"electrons_per_atom": 1.9, "centre_eV": -5.58, "lower_mark_eV": -6.9, "upper_mark_eV": -2.1}, "O 2p": {"electrons_per_atom": 4.9, "centre_eV": -4.98, "lower_mark_eV": -6.8, "upper_mark_eV": -3.3}}, "shares_within_0.3_eV_of_the_valence_band_top_percent": {"Ti 3d": 85, "O 2p": 13, "the rest": 2}, "shares_within_0.3_eV_of_the_conduction_band_bottom_percent": {"Ti 3d": 89, "O 2p": 9, "the rest": 2}, "shares_of_the_highest_filled_state_percent": {"Ti 3d": 82, "O 2p": 15, "the rest": 2}, "shares_of_the_lowest_empty_state_percent": {"Ti 3d": 91, "O 2p": 7, "Ba 5d": 1, "the rest": 2}, "other_spins_edge_below_the_valence_band_top_eV": 2.76, "other_spins_edge_above_the_conduction_band_bottom_eV": 0.04, "top_and_bottom_have_opposite_spins": false}, "structure": {"cell": {"a": 8.441, "b": 10.354, "c": 10.372, "alpha": 88.41, "beta": 68.31, "gamma": 67.2}, "sites": [["Ba", "2i", 0.0015, 0.3004, 0.2927], ["Ti", "2i", 0.1788, 0.2141, 0.6827], ["Ti", "2i", 0.1799, 0.8092, 0.2805], ["Ti", "2i", 0.18, 0.6044, 0.0819], ["Ti", "2i", 0.1893, 0.3984, 0.8898], ["Ti", "2i", 0.1898, 1.0009, 0.4856], ["Ti", "2i", 0.4757, 0.4508, 0.2647], ["Ti", "2i", 0.4762, 0.05, 0.8672], ["Ti", "2i", 0.4819, 0.8449, 0.6637], ["Ti", "2i", 0.4913, 0.6403, 0.457], ["Ti", "2i", 0.4927, 0.2476, 0.0659], ["O", "2i", 0.0407, 0.6123, 0.9684], ["O", "2i", 0.0453, 0.0088, 0.3675], ["O", "2i", 0.0422, 0.4077, 0.7626], ["O", "2i", 0.0465, 0.2023, 0.5625], ["O", "2i", 0.0431, 0.8049, 0.1728], ["O", "2i", 0.2946, 0.4006, 0.0346], ["O", "2i", 0.2957, 0.7992, 0.4228], ["O", "2i", 0.3014, -0.0001, 0.6172], ["O", "2i", 0.3044, 0.191, 0.8107], ["O", "2i", 0.2968, 0.6063, 0.221], ["O", "2i", 0.3515, 0.524, 0.4781], ["O", "2i", 0.3547, 0.3112, 0.2664], ["O", "2i", 0.3603, 0.1189, 0.0639], ["O", "2i", 0.3656, 0.7162, 0.6642], ["O", "2i", 0.3657, 0.9173, 0.8623], ["O", "2i", 0.3647, 0.444, 0.7322], ["O", "2i", 0.3653, 0.0459, 0.3329], ["O", "2i", 0.3711, 0.2434, 0.5314], ["O", "2i", 0.368, 0.6458, 0.9383], ["O", "2i", 0.3736, 0.8437, 0.1349]], "relaxed_in": "r²SCAN+U (U = 1.4 eV on Ti)", "starting_structure": "a calculated one from the Materials Project"}, "ground_state": {"method": "r²SCAN+U", "program": "our DFT code", "energy_above_hull_meV_per_atom": 11, "magnetic_order": "ferromagnetic", "kind_of_order_is_decided_in_this_method": false}, "notes_on_the_results": {"notes": ["The highest energy at which Ba 5p holds most of the states is −13.38 eV, and the next band begins 5.80 eV above that.", "The remaining notes are on the crystal's structure and ground state.", "The magnetic order is undecided, since the lowest states are too close to rank with confidence.", "The gap depends on the order: in r²SCAN+U and on the same k-points, another state, with opposed spins and no net moment, has a gap that is 0.08 eV wider.", "The electrons with a U may settle in several states, and this is the lowest that a search found in this cell."]}, "run_times": {"this_property": ["Our DFT code, r²SCAN+U single point with density of states, 2 runs (62 atoms, 36 k-points, 288-point k-mesh for the density of states, spin-polarised): 16 min each on 16 vCPUs (AMD EPYC).", "Of these, the runs added for the analysis of the shells (methods run: r²SCAN+U) used 4.4 vCPU-hours.", "Of these, the runs added for the analysis of the band edges (methods run: r²SCAN+U) used 4.3 vCPU-hours.", "A calculation may also rest on runs that weren't added for it."]}}